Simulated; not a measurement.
{"series": "CH3N(CH)NH2* → CH3NCH* + NH2*, on the clean faces of conductors", "what_changes": "the face", "about": "These values are gathered from the members' own records, and the series may have further members that aren't given here. A pair of members is compared in the methods that have both. The methods disagree on it if two put it in opposite orders, each by more than any stated margin, and it's otherwise too close to tell if one is within that margin. Signs are counted likewise. A percentage is null where the mean size is within the margin. Agreement between methods doesn't show that they're right.", "quantities": [{"quantity": "the reaction's energy, in eV", "methods_and_checks": ["Plane-wave PAW DFT. rev-vdW-DF2 made the structures and vibrations, from starts that learned potentials proposed, and r²SCAN+rVV10, optB88-vdW and RPBE are single points on those structures. optB88-vdW is close kin to rev-vdW-DF2, so their agreement shows little, and RPBE has no dispersion, so it binds large fragments too weakly. A star marks what is adsorbed. Each fragment is alone in its cell on a clean face, where a film that grows is crowded and rough. Energies are electronic, with no zero-point energy unless they say so. Against 9 binding energies of H, O and small molecules on Ru, Rh and Ir, derived from measurements, the mean absolute error was 0.33 eV (29% of the mean size) in rev-vdW-DF2, 0.49 (43%) in r²SCAN+rVV10, 0.33 (29%) in optB88-vdW and 0.29 (25%) in RPBE. In rev-vdW-DF2, all of them were too strong. RPBE's error is mostly that of NH₃ and two alkanes, which it binds too weakly or not at all. In rev-vdW-DF2, 7 differences between them of over 0.2 eV (0.61 on average) were 25% off, and 100% had the right sign. So rev-vdW-DF2 missed our pass mark (0.2 eV and 25%, with differences under 50% off and 85% right in sign). Trends between faces are barely tested. No measured case had a halogen, a precursor or a large ligand, or was on Mo or a compound."], "members": [{"member": "Co(0001)", "rev-vdW-DF2": -1.55, "r²SCAN+rVV10": -1.66, "optB88-vdW": -1.62, "RPBE": -1.59}, {"member": "Ni(111)", "rev-vdW-DF2": -1.4, "r²SCAN+rVV10": -1.59, "optB88-vdW": -1.41, "RPBE": -1.19}, {"member": "Rh(111)", "rev-vdW-DF2": -1.3, "r²SCAN+rVV10": -1.42, "optB88-vdW": -1.32, "RPBE": -1.35}, {"member": "Ru(0001)", "rev-vdW-DF2": -1.66, "r²SCAN+rVV10": -1.76, "optB88-vdW": -1.67, "RPBE": -1.69}, {"member": "W(110)", "rev-vdW-DF2": -2.43, "r²SCAN+rVV10": -2.66, "optB88-vdW": -2.44, "RPBE": -2.41}], "agreement": {"margin": 0.05, "all methods but RPBE": {"on_each_member's_sign": {"agree": 5, "disagree": 0}, "on_each_pair's_order": {"agree": 9, "disagree": 0, "too_close_to_tell": 1}}, "all methods": {"on_each_member's_sign": {"agree": 5, "disagree": 0}, "on_each_pair's_order": {"agree": 8, "disagree": 1, "too_close_to_tell": 1}}, "r²SCAN+rVV10 against rev-vdW-DF2": {"on_each_member's_sign": {"agree": 5, "disagree": 0}, "on_each_pair's_order": {"agree": 10, "disagree": 0}, "mean_difference": -0.15, "mean_absolute_difference_as_percent_of_the_mean_size": 9.0, "mean_absolute_difference_in_changes_between_members_as_percent_of_their_mean_size": 13.5}, "optB88-vdW against rev-vdW-DF2": {"on_each_member's_sign": {"agree": 5, "disagree": 0}, "on_each_pair's_order": {"agree": 9, "disagree": 0, "too_close_to_tell": 1}, "mean_difference": -0.024, "mean_absolute_difference_as_percent_of_the_mean_size": 1.4, "mean_absolute_difference_in_changes_between_members_as_percent_of_their_mean_size": 5.2}, "RPBE against rev-vdW-DF2": {"on_each_member's_sign": {"agree": 5, "disagree": 0}, "on_each_pair's_order": {"agree": 9, "disagree": 1}, "mean_difference": 0.022, "mean_absolute_difference_as_percent_of_the_mean_size": 4.2, "mean_absolute_difference_in_changes_between_members_as_percent_of_their_mean_size": 23.0}}}, {"quantity": "the barrier, as the rise from the reactants to the highest of them, the top and the products, in eV", "methods_and_checks": ["Plane-wave PAW DFT. rev-vdW-DF2 made the structures and vibrations, from starts that learned potentials proposed, and r²SCAN+rVV10, optB88-vdW and RPBE are single points on those structures. optB88-vdW is close kin to rev-vdW-DF2, so their agreement shows little, and RPBE has no dispersion, so it binds large fragments too weakly. A star marks what is adsorbed. Each fragment is alone in its cell on a clean face, where a film that grows is crowded and rough. Energies are electronic, with no zero-point energy unless they say so. Against 15 barriers of small molecules on Ru, Rh, Ir and NiAl, derived from measurements (three are those of functionals that match molecular beams, one of them RPBE), the mean absolute error was 0.41 eV (46% of the mean size) in rev-vdW-DF2, 0.50 (55%) in r²SCAN+rVV10, 0.35 (39%) in optB88-vdW and 0.16 (18%) in RPBE. On average rev-vdW-DF2 put the 7 from the gas 0.56 eV (77%) too low, the 5 splittings on the surface 0.29 eV (31%) too low and the 3 recombinations 0.28 eV (22%) too high. In rev-vdW-DF2, 29 differences between them of over 0.2 eV (0.87 on average) were 58% off, and 86% had the right sign. So rev-vdW-DF2 missed our pass mark (0.2 eV and 25%, with differences under 50% off and 85% right in sign). RPBE met it. Trends between faces are barely tested. No measured case had a halogen, a precursor or a large ligand, or was on Mo or a silicide."], "members": [{"member": "Co(0001)", "rev-vdW-DF2": 0.43, "r²SCAN+rVV10": 0.62, "optB88-vdW": 0.34, "RPBE": 0.4}, {"member": "Ni(111)", "rev-vdW-DF2": 0.33, "r²SCAN+rVV10": 0.26, "optB88-vdW": 0.3, "RPBE": 0.52}, {"member": "Rh(111)", "rev-vdW-DF2": 0.24, "r²SCAN+rVV10": 0.31, "optB88-vdW": 0.2, "RPBE": 0.21}, {"member": "Ru(0001)", "rev-vdW-DF2": 0.22, "r²SCAN+rVV10": 0.29, "optB88-vdW": 0.17, "RPBE": 0.19}, {"member": "W(110)", "rev-vdW-DF2": 0.28, "r²SCAN+rVV10": 0.41, "optB88-vdW": 0.2, "RPBE": 0.27}], "agreement": {"margin": 0.05, "all methods but RPBE": {"on_each_member's_sign": {"agree": 5, "disagree": 0}, "on_each_pair's_order": {"agree": 3, "disagree": 1, "too_close_to_tell": 6}}, "all methods": {"on_each_member's_sign": {"agree": 5, "disagree": 0}, "on_each_pair's_order": {"agree": 3, "disagree": 2, "too_close_to_tell": 5}}, "r²SCAN+rVV10 against rev-vdW-DF2": {"on_each_member's_sign": {"agree": 5, "disagree": 0}, "on_each_pair's_order": {"agree": 5, "disagree": 0, "too_close_to_tell": 5}, "mean_difference": 0.078, "mean_absolute_difference_as_percent_of_the_mean_size": 35.3, "mean_absolute_difference_in_changes_between_members_as_percent_of_their_mean_size": 113.7}, "optB88-vdW against rev-vdW-DF2": {"on_each_member's_sign": {"agree": 5, "disagree": 0}, "on_each_pair's_order": {"agree": 5, "disagree": 0, "too_close_to_tell": 5}, "mean_difference": -0.058, "mean_absolute_difference_as_percent_of_the_mean_size": 19.3, "mean_absolute_difference_in_changes_between_members_as_percent_of_their_mean_size": 31.4}, "RPBE against rev-vdW-DF2": {"on_each_member's_sign": {"agree": 5, "disagree": 0}, "on_each_pair's_order": {"agree": 6, "disagree": 1, "too_close_to_tell": 3}, "mean_difference": 0.018, "mean_absolute_difference_as_percent_of_the_mean_size": 19.3, "mean_absolute_difference_in_changes_between_members_as_percent_of_their_mean_size": 90.2}}}]}